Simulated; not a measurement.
{"formula": "La6Ge2Bi", "space_group": "Immm", "property": "relaxed structure and formation energy", "method": {"name": "r²SCAN", "program": "dft", "known_error": "On alloys and other crystals with few anions or none in our tests, it missed measured formation enthalpies by 0.05 eV per atom and volumes by 1.5% on average. Its competing phases and elements may have used any of our builds. Put on one zero, their energies agreed within 0.13 meV per atom in nine of ten, but about one magnetic run in fifty ended in another state."}, "notes": ["A learned potential took the relaxation's first steps, and DFT finished it. No distortion of lower symmetry was looked for, except any that an order of spins or orbitals brings, so the crystal may be unstable against one.", "The values with spin–orbit coupling rest on a further run, with no atom moved and the spins started along c. All the others leave it out.", "The hull is built from a list of measured and predicted phases of these elements, in the same method. Most of those were relaxed by a learned potential and then loosely by DFT, which in a few left the potential's cell as it was.", "Without spin–orbit coupling, which lowers free atoms of Tl, Pb, Bi and Po, the cohesive energy is too high.", "The states at the Fermi level are averaged over about 0.1 eV.", "A label such as La1 counts that element's sites, in the structure's order.", "The formation energy is relative to double hcp La, diamond Ge and rhombohedral Bi.", "Our list of phases has no other structure of this formula, so none was compared."], "caution": "Some of these results are doubtful; see the notes after them.", "structure": {"cell": {"a": 9.89, "b": 10.329, "c": 11.237}, "sites": [["La", "8l", 0, 0.2924, 0.2392], ["La", "8m", 0.2088, 0, 0.1818], ["La", "8n", 0.281, 0.3057, 0], ["Ge", "4g", 0, 0.1247, 0], ["Ge", "4i", 0, 0, 0.3852], ["Bi", "2b", 0, 0.5, 0.5], ["Bi", "2d", 0.5, 0, 0.5]], "relaxed_in": "r²SCAN", "before_relaxation": {"source": "a calculated one from the Alexandria database", "space_group": "Immm", "cell": {"a": 9.932, "b": 10.261, "c": 11.134}, "sites": [["La", "8l", 0, 0.2911, 0.2443], ["La", "8m", 0.2085, 0, 0.1801], ["La", "8n", 0.2778, 0.307, 0], ["Ge", "4g", 0, 0.1282, 0], ["Ge", "4i", 0, 0, 0.3845], ["Bi", "2b", 0, 0.5, 0.5], ["Bi", "2d", 0.5, 0, 0.5]]}}, "values": {"formation_energy_eV_per_atom": -0.731, "energy_above_hull_meV_per_atom": 94, "cohesive_energy_eV_per_atom": 4.47, "band_gap_eV": 0.0, "states_at_fermi_level_per_eV_per_atom": 0.72, "unenhanced_sommerfeld_coefficient_mJ_per_K2_per_mol_of_atoms": 1.69, "density_g_per_cm3": 6.87, "volume_Å3_per_atom": 31.89, "magnetic_order": "ferromagnetic", "kind_of_order_is_decided_in_this_method": false, "net_moment_μB_per_formula_unit": 2.84, "formation_energy_with_spin_orbit_eV_per_atom": -0.724, "band_gap_with_spin_orbit_eV": 0.0, "states_at_fermi_level_with_spin_orbit_per_eV_per_atom": 0.72, "dimensions_of_bonding": 3, "is_polar": false, "nearest_neighbours_Å": {"Ge–Ge": 2.58, "La–Ge": 3.08, "La–Bi": 3.43}, "neighbours": {"La1": "2 Ge at 3.20 and 3.44 Å, 2 Bi at 3.44 and 3.63 Å and 8 La at 3.70 to 3.87 Å", "La2": "3 Ge (1 at 3.08 and 2 at 3.18 Å), 1 Bi at 3.53 Å and 10 La at 3.70 to 4.13 Å", "La3": "3 Ge (2 at 3.22 and 1 at 3.35 Å), 2 Bi at 3.43 and 3.83 Å and 9 La at 3.78 to 4.10 Å", "Ge1 and Ge2": "1 Ge at 2.58 Å and 8 La at 3.08 to 3.44 Å", "Bi1": "12 La (4 at 3.53, 4 at 3.63 and 4 at 3.83 Å) [icosahedron]", "Bi2": "8 La (4 at 3.43 and 4 at 3.44 Å)"}, "shortest_distances_of_other_pairs_Å": {"Ge–Bi": 3.88}, "lowest_mixture_of_other_formulas": [{"formula": "La7Ge3", "space_group": "P6_3mc", "share_of_atoms": 0.556, "formation_energy_eV_per_atom": -0.696, "structure_is_from": "Alexandria"}, {"formula": "La5GeBi2", "space_group": "Pnma", "share_of_atoms": 0.444, "formation_energy_eV_per_atom": -0.986, "structure_is_by_analogy": true}], "energy_above_that_mixture_meV_per_atom": 94}, "notes_on_the_results": {"notes": ["Another state ties with parallel spins, which are shown by convention.", "The magnetic order is undecided, since the lowest states are too close to rank with confidence. DFT often gives a metal weak moments that the real one lacks, so this one's may not be real."]}, "run_times": {"relaxation_and_ground_state": ["The learned potential PET-MAD, first guess at the structure, which DFT may not use (18 atoms): 14 s on 4 vCPUs (Intel Xeon).", "r²SCAN single point, 2 runs (18 atoms): 44 s (72 k-points, light settings) and 58 s (16 k-points, spin-polarised) on 4 vCPUs (Intel Xeon).", "r²SCAN single point, 29 runs (spin-polarised): from 25 s (18 atoms, 4×4×4 k-mesh, light settings) to 3.7 min (18 atoms, 72 k-points, light settings) on 16 vCPUs, summing to 49 min.", "r²SCAN relaxation, 2 runs (spin-polarised): 2.7 min (36 atoms, 32 k-points, 6 steps) and 3.2 min (18 atoms, 72 k-points, 5 steps) on 16 vCPUs (Intel Xeon).", "r²SCAN single point with band energies (18 atoms, 192 k-points, bands at 90 k-points, spin-polarised): 3.1 min on 16 vCPUs (Intel Xeon).", "r²SCAN single point with density of states (18 atoms, 32 k-points, 256-point k-mesh for the density of states, spin-polarised): 63 s on 16 vCPUs (Intel Xeon).", "r²SCAN+SOC single point with density of states (18 atoms, 32 k-points, 256-point k-mesh for the density of states): 8.6 min on 16 vCPUs (Intel Xeon).", "Together these used 18 vCPU-hours."]}}